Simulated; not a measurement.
{"formula": "K2Sn2S5", "space_group": "C2/c", "property": "relaxed structure and ground state", "method": {"name": "LAK", "program": "VASP 6.6.1", "in_general": "The crystal is relaxed with density functional theory in VASP, a plane-wave PAW code, using LAK, a meta-GGA functional, with spin. DFT starts from a learned potential's guess (PET-MAD or PET-OMat) where that lies near the starting structure, and from the starting structure too where the guess goes far. A few collinear magnetic orders are tried wherever a moment survives, and the relaxation keeps the starting symmetry unless such an order lowers it. All this is at 0 K, for perfectly ordered crystals, without zero-point energy, spin–orbit coupling, a Hubbard U or long-range dispersion forces. VASP gives the energies, forces and stresses, and our own optimiser moves the atoms and the cell, with the stress corrected for the finite cutoff."}, "caution": "Some of these results are doubtful; see the notes after them.", "values": {"volume_Å3_per_atom": 27.11, "density_g_per_cm3": 3.24, "formation_energy_eV_per_atom": -0.929, "band_gap_eV": 2.08, "least_direct_gap_eV": 2.31, "magnetic_order": "none"}, "structure": {"cell": {"a": 11.264, "b": 7.755, "c": 11.764, "beta": 108.27}, "sites": [["K", "8f", 0.2137, 0.164, 0.3159], ["Sn", "8f", 0.0928, 0.342, 0.9416], ["S", "4e", 0, 0.8218, 0.25], ["S", "8f", 0.0202, 0.3675, 0.1172], ["S", "8f", 0.2, 0.0485, 0.0402]], "relaxed_in": "LAK", "starting_structure": "a calculated one from the Materials Project", "before_relaxation": {"space_group": "C2/c", "cell": {"a": 11.124, "b": 7.84, "c": 11.684, "beta": 108.38}, "sites": [["K", "8f", 0.2193, 0.165, 0.3168], ["Sn", "8f", 0.0939, 0.3439, 0.9422], ["S", "4e", 0, 0.8164, 0.25], ["S", "8f", 0.0191, 0.3687, 0.1175], ["S", "8f", 0.1964, 0.0512, 0.0379]]}}, "notes_on_the_results": {"notes": ["Relaxed K₂Sn₂S₅: space group C2/c, 18 atoms in the primitive cell, 27.11 Å³ per atom, 3.24 g/cm³", "Neighbours: K has 8 S at 3.08 to 3.75 Å [1 more S at 4.11 Å]. Sn has 5 S at 2.43 to 2.67 Å [SnS₅ trigonal bipyramid]. S1 has 2 Sn at 2.51 Å (119° apart) and 4 K (2 at 3.50 and 2 at 3.75 Å). S2 has 2 Sn at 2.46 and 2.57 Å (96° apart) and 3 K (1 at 3.08, 1 at 3.37 and 1 at 3.66 Å). S3 has 2 Sn at 2.43 and 2.67 Å (92° apart) and 3 K (1 at 3.16, 1 at 3.32 and 1 at 3.42 Å). The shortest Sn–Sn distance is 3.66 Å and K–Sn 3.90 Å.", "Formation energy: −0.929 eV per atom, from bcc K (space group Im-3m), grey Sn (space group Fd-3m) and orthorhombic S₈ (space group Fddd).", "Magnetism: no moments survive from a start with parallel spins.", "Band gap (LAK): 2.08 eV, indirect, from the zone-boundary point k = (1, 0, 0) to Γ. The least direct gap is 2.31 eV, at Γ. Here k is in the reciprocal axes of the conventional cell.", "With the PAW file Sn_sv_GW, LAK's forces can be rough on this run's grid, so the atoms' positions and the cell may be slightly off, and with them the gap and its edges' k-points."], "on_the_method": {"caveats": ["With the PAW file Sn_sv_GW, LAK's forces can be rough on this run's grid, so the atoms' positions and the cell may be slightly off, and with them the gap and its edges' k-points."]}}, "run_times": {"this_calculation": ["VASP, LAK single point (18 atoms, 15 k-points, spin-polarised, light settings): 8.7 min on 4 vCPUs (AMD EPYC).", "VASP, LAK single point (18 atoms, 48 k-points): 3.8 min on 16 vCPUs (AMD EPYC).", "The learned potential PET-OMat, finite-difference Hessian to precondition DFT's relaxation (18 atoms): 7 s on 4 vCPUs (AMD EPYC).", "VASP, LAK relaxation (18 atoms, 15 k-points, 8 steps): 9.0 min on 16 vCPUs (AMD EPYC).", "VASP, LAK single point with band energies (18 atoms, 24 k-points, bands at 80 k-points): 13 min on 16 vCPUs (AMD EPYC).", "Together these used 7.6 vCPU-hours."]}}